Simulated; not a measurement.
{"material": "amorphous Si₄₉C₄₀N₁₁ at 2.613 g/cm³", "nominal_atomic_percent": {"C": 40.0, "N": 11.0, "Si": 49.0}, "how_its_cells_were_made": "Learned potentials (NEPs) cooled 6 melts of about 100 atoms (starting temperature 3500 to 4500 K) at 8.9 to 120 K/ps, at the stated density. Of several coolings of each, the amorphous one of lowest energy was annealed by the learned potential PET-MAD. The amorphous ones were 6 from the NEP fitted to PBEsol. VASP, in r²SCAN+rVV10 without spin, then relaxed each glass's atoms at 0 K. Springs hindered gas molecules from forming while it was hot. The density is an input. So fast a quench leaves far more dangling bonds than a real film has, and the composition may really crystallise or unmix.", "cell": "Number 3 of 6. One cell's values scatter about the glass's.", "atoms_in_the_cell": {"C": 39, "N": 10, "Si": 48}, "structure": {"method": "A learned potential's quench, last relaxed in r²SCAN+rVV10 by our DFT code.", "cubic_cell_side_angstrom": 10.753, "positions_angstrom": {"C": [[8.88, 9.44, 7.89], [0.18, 7.24, 9.23], [1.41, 1.39, 7.86], [5.34, 5.86, 9.18], [1.03, 7.41, 1.65], [4.61, 3.52, 0.37], [5.08, 10.69, 4.16], [8.81, 1.98, 8.12], [9.82, 3.99, 6.36], [6.61, 4.06, 6.47], [3.0, 6.3, 10.71], [8.38, 3.81, 3.47], [2.14, 10.56, 4.9], [9.26, 7.15, 5.57], [6.66, 4.93, 1.23], [3.21, 7.23, 7.89], [0.79, 9.1, 7.26], [0.61, 10.16, 10.38], [4.03, 10.0, 7.19], [7.96, 7.27, 10.14], [0.7, 0.07, 2.35], [8.35, 4.64, 9.18], [3.53, 5.52, 2.89], [5.33, 3.22, 3.7], [3.9, 0.8, 1.51], [8.73, 9.91, 0.96], [4.23, 5.25, 6.0], [6.47, 5.98, 4.18], [8.94, 7.06, 2.4], [10.63, 5.22, 0.44], [3.19, 8.81, 2.21], [1.78, 2.18, 0.28], [0.2, 1.81, 5.09], [6.59, 10.31, 9.38], [9.65, 2.25, 0.76], [6.75, 1.54, 1.59], [6.27, 7.53, 7.02], [0.33, 4.99, 3.86], [3.78, 2.08, 6.16]], "N": [[3.84, 1.26, 9.25], [2.3, 2.49, 3.31], [4.17, 9.12, 10.16], [3.1, 4.08, 8.42], [6.61, 0.6, 6.67], [7.4, 8.65, 4.25], [4.06, 7.97, 4.94], [10.04, 9.51, 4.66], [6.03, 9.5, 1.67], [1.25, 6.01, 6.67]], "Si": [[1.39, 0.92, 9.7], [0.45, 3.44, 0.85], [8.52, 8.15, 0.91], [6.33, 9.61, 3.39], [3.08, 2.33, 7.92], [10.51, 2.21, 6.96], [9.97, 3.46, 4.49], [7.06, 10.58, 0.6], [4.49, 6.26, 4.43], [4.8, 3.5, 5.61], [1.12, 6.56, 10.71], [2.89, 6.93, 1.8], [8.46, 2.08, 2.44], [2.11, 1.32, 1.98], [5.26, 1.44, 2.83], [2.24, 1.72, 4.91], [8.61, 2.83, 9.9], [4.7, 10.39, 8.96], [1.35, 7.41, 7.72], [0.36, 0.05, 4.21], [1.38, 9.24, 1.55], [2.86, 5.46, 7.19], [7.71, 0.38, 7.92], [7.67, 5.58, 2.69], [2.09, 10.36, 6.83], [4.0, 7.39, 9.57], [9.09, 8.19, 3.97], [9.52, 6.01, 9.76], [10.58, 5.64, 5.7], [4.93, 4.41, 2.1], [6.93, 5.67, 10.17], [8.24, 3.71, 7.41], [4.34, 9.71, 1.11], [3.52, 9.45, 4.05], [7.27, 7.26, 5.41], [6.53, 3.05, 0.49], [10.56, 6.1, 2.2], [6.87, 4.12, 4.53], [10.56, 9.14, 8.94], [4.4, 8.19, 6.71], [5.08, 0.45, 6.07], [10.13, 0.33, 0.98], [3.66, 1.99, 0.1], [1.81, 4.18, 2.96], [7.39, 8.52, 8.64], [3.96, 4.79, 9.88], [5.74, 5.65, 7.26], [9.89, 8.86, 6.34]]}}, "density": {"method": "It's an input.", "g_per_cm3": 2.61}, "pressure": {"method": "The static pressure at that density, in r²SCAN+rVV10 by our DFT code.", "known_error": "It was within 1.5 GPa of VASP's in 19 films. It depends on the quench, and isn't a prediction of a deposited film's stress.", "caution": "Some of these results are doubtful; see the notes after them.", "gpa": -15.1, "notes_on_the_results": {"caution": ["At this density the quenched network is strongly stretched, so the values below aren't those of a film that is free of stress."]}}, "thermal_conductivity": {"method": "Calculated by the harmonic theory of Allen and Feldman, in r²SCAN+rVV10 without spin, by our plane-wave PAW DFT code. That relaxed the cell's atoms again at its volume, to 0.003 eV/Å, and found its force constants by perturbation theory, at 500 eV and the k-point (¼, ¼, ¼). They were interpolated to 4×4×4 wavevectors, with the long-ranged forces of the Born charges. A mode's diffusivity sums its couplings to the others by the heat flux, and we gave that sum's delta function a Gaussian's standard deviation of 1.7 meV, which is four spacings of the lower half of the modes. The modes have Bose–Einstein statistics, and the structure is frozen at every temperature. Anharmonicity, the long free paths of sound waves, any electrons' heat and a film's interfaces are left out.", "known_error": "It failed its check, and can read far too low. For 17 films of silicon nitride, silicon and carbon at room temperature, it gave a median 0.7 of the measured value, and 0.4 to 1.0 for eight in ten. It told them apart no better than one constant does. Hydrogenated silicon came out at a third of the measured value, and a bulk diamond-like carbon at under a tenth. Three carbon films read 0.8 to 1.5 at room temperature, and 0.4 to 0.9 at 100 K.", "cautions": ["Some of these results are doubtful; see the notes after them."], "at_300_k_w_per_m_k": 1.39, "along_x_y_and_z_at_300_k_w_per_m_k": [1.3, 1.43, 1.43], "by_temperature_w_per_m_k": {"100 K": 0.568, "150 K": 0.887, "200 K": 1.12, "250 K": 1.27, "300 K": 1.39, "400 K": 1.53, "500 K": 1.61, "600 K": 1.65}, "notes_on_the_results": {"cautions": ["In this cell, halving or doubling the Gaussian changes the value at 300 K by 15%.", "In this cell, halving or doubling the Gaussian changes the value at 100 K by 30%."]}}, "dielectric_response": {"method": "Perturbation theory in r²SCAN+rVV10 by our DFT code, on a shifted 2×2×2 mesh, with the ions' part from the harmonic modes at Γ. One soft mode can dominate that part in a cell.", "known_error": "These weren't checked against measurements, and defect levels in a quenched cell's gap can inflate them. In 16 cells the electronic constant was a median 7% above that of a method in VASP, and the static one 11%.", "electronic_dielectric_constant": 7.32, "static_dielectric_constant": 13.2, "mean_born_charges_e": {"C": -2.61, "N": -2.99, "Si": 2.74}}, "run_times": ["r²SCAN+rVV10 relaxation, perturbation theory with a field and Allen–Feldman sums in our DFT code (97 atoms): 617 s on 16 vCPUs (AMD EPYC)."]}